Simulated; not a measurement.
{"material": "HfSn on InAlAs₂(110)", "family": "metallic compounds on III–V and II–VI semiconductors", "design": {"semiconductor": "InAlAs2", "face": "(110)", "contact": "HfSn"}, "name": "HfSn on InAlAs₂(110)", "semiconductor": "InAlAs2", "semiconductor_face": "(110)", "contact": "HfSn", "contact_structure": "relaxed from COD 2310242", "contact_space_group": "P2_13", "spin": "none, so any magnetic order is left out", "terminating_element": null, "segregated_element": null, "method": "Periodic cells of alternating semiconductor and contact, each with two interfaces and its own orientation of the contact, which takes the strain. The learned potential PET-MAD chose each cell's endings and arrangement. Our DFT code then relaxed all but the semiconductor's middle in r²SCAN (PAW, 480 eV). A barrier joins r²SCAN's Fermi level to the bulk's HSE06 band edges through the electrostatic potential in that middle, with spin–orbit coupling in the valence edge. It and the interface energy are means of the cell's two interfaces. The interface energy is against the bulk semiconductor and the strained contact, whose strain energy is the learned potential's, at the chemical potentials given, and against the pure element for any added atoms. A relaxation has settled once its forces are under 0.12 eV/Å and the next step promises under 0.03 eV, or once they are under 0.35 eV/Å and two steps have gained under 0.03 eV.", "check_against_measurements": {"summary": "This method failed its comparison with measurements on such contacts. Against 47 published barriers of cleanly laid contacts on III–V crystals, nearly all pure metals and two on an antimony-covered face, it was 0.30 eV off (root mean square), and 0.19 eV too low on average. The difference between two contacts on one crystal was 0.22 eV off, which is worse than the 0.17 eV of predicting none, though the difference between two semiconductors under one metal did beat that. These compounds, the ordered alloys and interface energies are unchecked. So these values are this method's, and aren't known to be a real contact's.", "properties": {}}, "notes": ["arsenic's chemical potential is against its layers as r²SCAN relaxed them, which lie much further apart than in grey arsenic", "every interface is clean and at 0 K; the search lets the outer 3 to 4 Å of each crystal mix, which for a reactive metal can take up most or all of the contact, as that may be only 11 Å thick", "the search is short and can miss the lowest arrangement, and the barriers have no image lowering or band bending", "the k-mesh is shifted to leave out the zone's centre, so states at a band's very edge aren't sampled; a negative barrier means that the Fermi level lies in the band, and its size is rough", "VASP supplied the band edges' small steps from the k-mesh to the true extrema, and the spin–orbit shift", "InAlAs₂ is an ordered crystal, which stands for the alloy with equal parts"], "caution": "Some of these results are doubtful; see the notes after them.", "electron_barrier_eV": 0.37, "hole_barrier_eV": 0.99, "hse06_band_gap_eV": 1.36, "interface_energy_J_per_m2": 0.32, "values_are": "means over the cells", "cells_without_a_result": 0, "barrier_standard_error_eV": 0.09, "barrier_standard_error_is": "from these cells' scatter", "chemical_potentials_against_the_elements_eV": {"In": -0.66, "Al": -0.66, "As": -0.33, "Hf": -0.36, "Sn": -0.36}, "cells": [{"contact_face": "(100)", "contact_strains_percent": [4.6, -1.8], "area_angstrom2": 98.1, "formula": "Al25As58Hf33In25Sn33", "electron_barrier_eV": 0.58, "hole_barrier_eV": 0.78, "interface_energy_J_per_m2": 0.21, "k_mesh": [4, 2, 1], "largest_force_eV_per_angstrom": 0.077, "relaxation_settled": true, "thickest_mixed_layer_angstrom": 1.7, "contact_atoms": 66, "contact_atoms_over_3.6_angstrom_from_the_semiconductors": 38, "structure_from_the_learned_potential": {"lattice_angstrom": [[0.0, 5.901, 0.0], [-16.622, 0.0, 0.0], [6.914, 1.953, 43.165]], "species": ["Sn", "Sn", "Sn", "Hf", "Hf", "Hf", "Sn", "Sn", "Hf", "Hf", "Hf", "Sn", "As", "Sn", "Sn", "Sn", "Hf", "Hf", "Hf", "As", "As", "As", "In", "As", "As", "As", "As", "Al", "Al", "Al", "As", "Al", "In", "As", "As", "In", "In", "As", "As", "In", "Al", "Al", "Al", "Al", "As", "As", "As", "As", "As", "As", "As", "As", "In", "In", "In", "In", "Al", "As", "Al", "As", "Al", "As", "Al", "As", "As", "As", "As", "As", "In", "In", "In", "In", "Al", "As", "Al", "As", "Al", "As", "Al", "As", "As", "As", "As", "As", "In", "In", "In", "In", "Al", "As", "Al", "As", "Al", "As", "Al", "As", "As", "As", "As", "As", "In", "In", "In", "In", "Al", "Al", "Al", "As", "Al", "As", "As", "As", "As", "Al", "As", "In", "In", "As", "As", "In", "In", "As", "As", "As", "Hf", "Hf", "Sn", "Hf", "Sn", "As", "Sn", "As", "Hf", "Hf", "Hf", "Sn", "Sn", "Sn", "Hf", "Sn", "Sn", "Hf", "Hf", "Sn", "Hf", "Hf", "Hf", "Sn", "Sn", "Sn", "Sn", "Sn", "Sn", "Hf", "Hf", "Hf", "Hf", "Hf", "Hf", "Sn", "Sn", "Sn", "Sn", "Sn", "Sn", "Hf", "Hf", "Hf", "Hf", "Hf", "Hf", "Sn", "Sn", "Sn"], "cartesian_positions_angstrom": [[-11.016, 0.67, -18.007], [-5.574, 0.736, -17.936], [-16.649, 0.872, -17.73], [-4.566, 3.764, -17.483], [-10.048, 3.746, -17.497], [-15.41, 3.922, -17.326], [-12.829, 2.25, -16.155], [-8.008, 1.963, -16.192], [-7.306, 4.894, -16.102], [-1.582, 5.028, -15.721], [-12.605, 5.149, -15.886], [-3.113, 1.859, -15.806], [-0.133, 2.574, -15.559], [-15.243, 5.947, -15.052], [-9.868, 5.772, -15.106], [-4.683, 5.466, -14.985], [-10.388, 2.769, -14.226], [-5.966, 2.613, -14.152], [-14.651, 2.888, -13.881], [-8.171, 4.146, -13.383], [-12.435, 4.25, -13.272], [-0.108, 4.585, -13.185], [-2.146, 2.807, -13.252], [-4.359, 4.155, -12.76], [-10.343, 1.376, -11.812], [-6.265, 1.387, -11.7], [-14.534, 1.402, -11.614], [-8.292, 5.832, -11.513], [-12.416, 5.919, -11.454], [-16.573, 5.952, -11.188], [-2.094, 1.251, -11.205], [-4.274, 5.939, -11.136], [-10.377, 2.892, -9.566], [-12.413, 4.577, -9.385], [-8.336, 4.562, -9.4], [-6.305, 2.905, -9.481], [-14.462, 2.942, -9.43], [-16.564, 4.516, -9.231], [-4.232, 4.53, -9.165], [-2.095, 3.029, -9.251], [-12.432, 5.894, -7.28], [-8.336, 5.888, -7.289], [-16.587, 5.931, -7.224], [-4.198, 5.952, -7.19], [-10.384, 1.38, -7.354], [-14.505, 1.36, -7.309], [-6.277, 1.369, -7.316], [-2.075, 1.335, -7.25], [-12.467, 4.554, -5.194], [-8.311, 4.554, -5.194], [-4.156, 4.554, -5.194], [0.0, 4.554, -5.194], [-14.545, 2.951, -5.194], [-10.389, 2.951, -5.194], [-6.233, 2.951, -5.194], [-2.078, 2.951, -5.194], [-12.467, 0.0, -3.117], [-14.545, 1.348, -3.117], [-8.311, 0.0, -3.117], [-10.389, 1.348, -3.117], [-4.156, 0.0, -3.117], [-6.233, 1.348, -3.117], [0.0, 0.0, -3.117], [-2.078, 1.348, -3.117], [-12.467, 4.554, -1.039], [-8.311, 4.554, -1.039], [-4.156, 4.554, -1.039], [0.0, 4.554, -1.039], [-14.545, 2.951, -1.039], [-10.389, 2.951, -1.039], [-6.233, 2.951, -1.039], [-2.078, 2.951, -1.039], [-12.467, 0.0, 1.039], [-14.545, 1.348, 1.039], [-8.311, 0.0, 1.039], [-10.389, 1.348, 1.039], [-4.156, 0.0, 1.039], [-6.233, 1.348, 1.039], [0.0, 0.0, 1.039], [-2.078, 1.348, 1.039], [-12.467, 4.554, 3.117], [-8.311, 4.554, 3.117], [-4.156, 4.554, 3.117], [0.0, 4.554, 3.117], [-14.545, 2.951, 3.117], [-10.389, 2.951, 3.117], [-6.233, 2.951, 3.117], [-2.078, 2.951, 3.117], [-12.467, 0.0, 5.194], [-14.545, 1.348, 5.194], [-8.311, 0.0, 5.194], [-10.389, 1.348, 5.194], [-4.156, 0.0, 5.194], [-6.233, 1.348, 5.194], [0.0, 0.0, 5.194], [-2.078, 1.348, 5.194], [-0.008, 4.528, 7.201], [-12.457, 4.534, 7.246], [-8.292, 4.566, 7.31], [-4.177, 4.55, 7.292], [-10.361, 2.951, 7.27], [-14.542, 2.943, 7.292], [-2.108, 2.942, 7.281], [-6.238, 2.919, 7.302], [-16.626, 5.914, 9.213], [-12.471, 5.906, 9.278], [-8.308, 5.91, 9.409], [-10.389, 1.349, 9.361], [-4.163, 5.844, 9.407], [-14.541, 1.331, 9.393], [-2.113, 1.317, 9.385], [-6.219, 1.348, 9.439], [-0.046, 4.188, 10.933], [-2.106, 2.93, 11.199], [-12.539, 4.615, 11.35], [-10.406, 3.067, 11.353], [-6.174, 3.034, 11.476], [-8.322, 4.694, 11.596], [-3.949, 4.551, 11.545], [-14.488, 2.816, 11.603], [-0.86, 5.311, 13.084], [-10.671, 1.391, 13.471], [-6.031, 0.756, 13.453], [-1.901, 1.954, 13.514], [-12.613, 5.6, 13.813], [-8.601, 5.751, 14.246], [-7.945, 2.744, 14.209], [-3.576, 5.85, 14.182], [-14.305, 2.363, 14.439], [-15.223, 5.645, 14.466], [-4.316, 3.036, 14.516], [-10.636, 4.069, 14.826], [-0.37, 1.314, 15.726], [-11.649, 1.935, 16.078], [-5.994, 1.297, 16.183], [-1.598, 4.297, 15.932], [-6.966, 4.362, 16.412], [-12.624, 4.94, 16.723], [-15.402, 4.141, 16.811], [-8.912, 1.294, 17.116], [-3.191, 1.03, 17.012], [-9.801, 4.283, 17.408], [-4.24, 4.091, 17.31], [-14.527, 1.35, 17.469], [-1.452, 2.805, 18.519], [-12.533, 3.08, 18.941], [-6.967, 2.784, 18.883], [-0.428, 5.799, 18.672], [-11.382, 6.228, 19.054], [-5.933, 5.839, 18.99], [-15.355, 3.12, 19.792], [-9.657, 3.113, 20.102], [-4.052, 2.941, 19.978], [-3.106, 5.822, 19.937], [-14.188, 5.883, 20.088], [-8.636, 5.973, 20.137], [-0.314, 1.178, 21.363], [-11.429, 1.411, 21.76], [-5.868, 1.296, 21.582], [-1.337, 4.066, 21.491], [-12.336, 4.284, 21.745], [-6.892, 4.14, 21.706], [-3.072, 1.123, 22.61], [-14.263, 1.143, 22.785], [-8.668, 1.269, 22.814], [-15.238, 4.194, 22.706], [-9.674, 4.343, 22.976], [-4.136, 4.234, 22.777], [-1.401, 2.901, 24.191], [-12.525, 2.964, 24.412], [-6.958, 2.958, 24.418], [-0.478, 5.9, 24.254], [-11.502, 5.998, 24.635], [-5.949, 5.972, 24.39]]}, "structure_relaxed_in_r2scan": {"lattice_angstrom": [[0.0, 5.901, 0.0], [-16.622, 0.0, 0.0], [6.891, 1.964, 43.197]], "species": ["Sn", "Sn", "Sn", "Hf", "Hf", "Hf", "Sn", "Sn", "Hf", "Hf", "Hf", "Sn", "As", "Sn", "Sn", "Sn", "Hf", "Hf", "Hf", "As", "As", "As", "In", "As", "As", "As", "As", "Al", "Al", "Al", "As", "Al", "In", "As", "As", "In", "In", "As", "As", "In", "Al", "Al", "Al", "Al", "As", "As", "As", "As", "As", "As", "As", "As", "In", "In", "In", "In", "Al", "As", "Al", "As", "Al", "As", "Al", "As", "As", "As", "As", "As", "In", "In", "In", "In", "Al", "As", "Al", "As", "Al", "As", "Al", "As", "As", "As", "As", "As", "In", "In", "In", "In", "Al", "As", "Al", "As", "Al", "As", "Al", "As", "As", "As", "As", "As", "In", "In", "In", "In", "Al", "Al", "Al", "As", "Al", "As", "As", "As", "As", "Al", "As", "In", "In", "As", "As", "In", "In", "As", "As", "As", "Hf", "Hf", "Sn", "Hf", "Sn", "As", "Sn", "As", "Hf", "Hf", "Hf", "Sn", "Sn", "Sn", "Hf", "Sn", "Sn", "Hf", "Hf", "Sn", "Hf", "Hf", "Hf", "Sn", "Sn", "Sn", "Sn", "Sn", "Sn", "Hf", "Hf", "Hf", "Hf", "Hf", "Hf", "Sn", "Sn", "Sn", "Sn", "Sn", "Sn", "Hf", "Hf", "Hf", "Hf", "Hf", "Hf", "Sn", "Sn", "Sn"], "cartesian_positions_angstrom": [[-11.038, 0.647, -18.074], [-5.556, 0.757, -17.981], [-16.656, 0.822, -17.74], [-4.519, 3.8, -17.424], [-10.017, 3.732, -17.527], [-15.359, 3.89, -17.402], [-12.817, 2.236, -16.154], [-8.017, 2.001, -16.195], [-7.262, 4.948, -16.13], [-1.658, 4.971, -15.77], [-12.615, 5.161, -15.912], [-3.08, 1.91, -15.773], [-0.034, 2.606, -15.591], [-15.341, 5.861, -15.065], [-9.857, 5.76, -15.152], [-4.673, 5.479, -14.964], [-10.405, 2.768, -14.21], [-6.047, 2.634, -14.076], [-14.639, 2.826, -13.86], [-8.178, 4.158, -13.4], [-12.467, 4.249, -13.312], [-0.066, 4.503, -13.126], [-2.158, 2.829, -13.237], [-4.358, 4.154, -12.738], [-10.359, 1.377, -11.81], [-6.279, 1.382, -11.642], [-14.534, 1.39, -11.589], [-8.307, 5.832, -11.516], [-12.428, 5.911, -11.483], [-16.578, 5.953, -11.19], [-2.101, 1.251, -11.204], [-4.276, 5.943, -11.132], [-10.384, 2.888, -9.57], [-12.414, 4.577, -9.389], [-8.351, 4.56, -9.394], [-6.312, 2.918, -9.462], [-14.468, 2.952, -9.429], [-16.574, 4.516, -9.226], [-4.231, 4.521, -9.16], [-2.097, 3.02, -9.258], [-12.432, 5.895, -7.284], [-8.339, 5.892, -7.289], [-16.589, 5.928, -7.226], [-4.198, 5.947, -7.193], [-10.386, 1.388, -7.354], [-14.506, 1.365, -7.309], [-6.277, 1.372, -7.309], [-2.077, 1.337, -7.246], [-12.467, 4.554, -5.194], [-8.311, 4.554, -5.194], [-4.156, 4.554, -5.194], [0.0, 4.554, -5.194], [-14.545, 2.951, -5.194], [-10.389, 2.951, -5.194], [-6.233, 2.951, -5.194], [-2.078, 2.951, -5.194], [-12.467, 0.0, -3.117], [-14.545, 1.348, -3.117], [-8.311, 0.0, -3.117], [-10.389, 1.348, -3.117], [-4.156, 0.0, -3.117], [-6.233, 1.348, -3.117], [0.0, 0.0, -3.117], [-2.078, 1.348, -3.117], [-12.467, 4.554, -1.039], [-8.311, 4.554, -1.039], [-4.156, 4.554, -1.039], [0.0, 4.554, -1.039], [-14.545, 2.951, -1.039], [-10.389, 2.951, -1.039], [-6.233, 2.951, -1.039], [-2.078, 2.951, -1.039], [-12.467, 0.0, 1.039], [-14.545, 1.348, 1.039], [-8.311, 0.0, 1.039], [-10.389, 1.348, 1.039], [-4.156, 0.0, 1.039], [-6.233, 1.348, 1.039], [0.0, 0.0, 1.039], [-2.078, 1.348, 1.039], [-12.467, 4.554, 3.117], [-8.311, 4.554, 3.117], [-4.156, 4.554, 3.117], [0.0, 4.554, 3.117], [-14.545, 2.951, 3.117], [-10.389, 2.951, 3.117], [-6.233, 2.951, 3.117], [-2.078, 2.951, 3.117], [-12.467, 0.0, 5.194], [-14.545, 1.348, 5.194], [-8.311, 0.0, 5.194], [-10.389, 1.348, 5.194], [-4.156, 0.0, 5.194], [-6.233, 1.348, 5.194], [0.0, 0.0, 5.194], [-2.078, 1.348, 5.194], [0.004, 4.528, 7.201], [-12.446, 4.533, 7.25], [-8.287, 4.563, 7.307], [-4.162, 4.544, 7.265], [-10.354, 2.946, 7.278], [-14.53, 2.94, 7.301], [-2.088, 2.944, 7.284], [-6.229, 2.926, 7.297], [-16.62, 5.91, 9.222], [-12.457, 5.906, 9.293], [-8.284, 5.893, 9.42], [-10.366, 1.342, 9.368], [-4.12, 5.851, 9.362], [-14.531, 1.326, 9.389], [-2.084, 1.337, 9.382], [-6.199, 1.332, 9.405], [-0.031, 4.219, 10.963], [-2.084, 2.94, 11.214], [-12.546, 4.609, 11.361], [-10.41, 3.079, 11.345], [-6.087, 3.02, 11.434], [-8.271, 4.652, 11.625], [-3.909, 4.559, 11.465], [-14.482, 2.813, 11.59], [-0.841, 5.3, 13.14], [-10.791, 1.351, 13.365], [-5.92, 0.853, 13.424], [-1.957, 2.018, 13.579], [-12.519, 5.494, 13.866], [-8.652, 5.842, 14.256], [-8.036, 2.755, 14.174], [-3.524, 5.826, 14.204], [-14.384, 2.392, 14.428], [-15.152, 5.627, 14.48], [-4.477, 3.074, 14.446], [-10.499, 4.025, 14.835], [-0.364, 1.244, 15.752], [-11.682, 2.022, 16.058], [-6.031, 1.333, 16.198], [-1.619, 4.266, 15.971], [-7.03, 4.414, 16.343], [-12.622, 5.026, 16.802], [-15.392, 4.177, 16.878], [-8.958, 1.36, 17.131], [-3.212, 1.044, 17.025], [-9.812, 4.382, 17.444], [-4.316, 4.107, 17.242], [-14.466, 1.424, 17.49], [-1.484, 2.793, 18.551], [-12.55, 3.136, 18.999], [-7.007, 2.882, 18.831], [-0.413, 5.813, 18.673], [-11.389, 6.288, 19.137], [-5.859, 5.924, 18.987], [-15.396, 3.042, 19.806], [-9.694, 3.142, 20.129], [-4.111, 2.835, 19.902], [-3.06, 5.708, 19.899], [-14.24, 5.821, 20.074], [-8.592, 5.975, 20.054], [-0.304, 1.087, 21.417], [-11.404, 1.472, 21.839], [-5.908, 1.315, 21.586], [-1.411, 3.964, 21.509], [-12.392, 4.338, 21.79], [-6.975, 4.142, 21.722], [-3.096, 1.074, 22.586], [-14.222, 1.079, 22.816], [-8.666, 1.244, 22.77], [-15.272, 4.153, 22.664], [-9.724, 4.311, 22.991], [-4.195, 4.189, 22.745], [-1.417, 2.815, 24.203], [-12.534, 2.962, 24.443], [-6.987, 2.914, 24.43], [-0.413, 5.817, 24.333], [-11.47, 5.98, 24.657], [-5.884, 5.934, 24.396]]}}, {"contact_face": "(110)", "contact_strains_percent": [4.6, 4.2], "area_angstrom2": 49.0, "formula": "Al11As25Hf15In10Sn14", "electron_barrier_eV": 0.26, "hole_barrier_eV": 1.1, "interface_energy_J_per_m2": 0.27, "k_mesh": [4, 4, 1], "largest_force_eV_per_angstrom": 0.058, "relaxation_settled": true, "thickest_mixed_layer_angstrom": 0.0, "contact_atoms": 29, "contact_atoms_over_3.6_angstrom_from_the_semiconductors": 18, "structure_from_the_learned_potential": {"lattice_angstrom": [[0.0, 5.901, 0.0], [-8.311, 0.0, 0.0], [2.914, -2.63, 37.211]], "species": ["Sn", "Hf", "Sn", "Sn", "Hf", "Sn", "Hf", "Hf", "As", "Al", "As", "As", "As", "In", "In", "Al", "Al", "As", "As", "As", "As", "In", "In", "Al", "As", "Al", "As", "As", "As", "In", "In", "Al", "As", "Al", "As", "As", "As", "In", "In", "Al", "As", "Al", "As", "As", "As", "In", "In", "Al", "Al", "As", "As", "As", "As", "As", "Sn", "Hf", "Sn", "Hf", "Hf", "Sn", "Hf", "Sn", "Sn", "Hf", "Sn", "Hf", "Hf", "Sn", "Hf", "Sn", "Sn", "Hf", "Sn", "Hf", "Hf"], "cartesian_positions_angstrom": [[-7.015, 0.558, -15.269], [-4.497, 4.727, -15.048], [-3.733, 1.737, -14.481], [-1.743, 4.622, -13.586], [-0.646, 1.894, -13.298], [-6.592, 4.072, -13.123], [-4.206, 5.967, -12.017], [-3.891, 3.055, -11.949], [-6.426, 1.602, -11.739], [-8.208, 5.638, -11.477], [-2.026, 1.294, -11.096], [-4.22, 4.631, -9.564], [-8.242, 4.586, -9.256], [-6.255, 2.881, -9.389], [-2.055, 3.1, -9.179], [-4.162, 5.856, -7.305], [-8.297, 5.944, -7.224], [-6.205, 1.342, -7.29], [-2.099, 1.336, -7.257], [-4.156, 4.554, -5.194], [0.0, 4.554, -5.194], [-6.233, 2.951, -5.194], [-2.078, 2.951, -5.194], [-4.156, 0.0, -3.117], [-6.233, 1.348, -3.117], [0.0, 0.0, -3.117], [-2.078, 1.348, -3.117], [-4.156, 4.554, -1.039], [0.0, 4.554, -1.039], [-6.233, 2.951, -1.039], [-2.078, 2.951, -1.039], [-4.156, 0.0, 1.039], [-6.233, 1.348, 1.039], [0.0, 0.0, 1.039], [-2.078, 1.348, 1.039], [-4.156, 4.554, 3.117], [0.0, 4.554, 3.117], [-6.233, 2.951, 3.117], [-2.078, 2.951, 3.117], [-4.156, 0.0, 5.194], [-6.233, 1.348, 5.194], [0.0, 0.0, 5.194], [-2.078, 1.348, 5.194], [-4.149, 4.486, 7.22], [-0.007, 4.557, 7.264], [-6.253, 2.96, 7.262], [-2.067, 2.916, 7.312], [-4.2, 5.772, 9.261], [-8.315, 5.894, 9.329], [-6.194, 1.322, 9.344], [-2.138, 1.262, 9.401], [-0.14, 4.442, 11.234], [-4.405, 4.736, 11.527], [-5.428, 2.225, 11.53], [-2.623, 1.981, 11.91], [-2.102, 4.833, 12.918], [-7.798, 0.623, 12.99], [-6.871, 3.646, 13.257], [-4.895, 0.485, 13.624], [-4.262, 3.426, 14.661], [-1.653, 1.876, 14.62], [-0.515, 4.679, 15.324], [-6.938, 1.897, 15.753], [-6.044, 4.964, 16.43], [-3.603, 0.761, 16.542], [-2.792, 3.682, 17.213], [-0.704, 0.706, 17.558], [-8.258, 3.691, 18.309], [-5.784, 2.014, 18.475], [-4.841, 4.869, 19.083], [-2.879, 1.884, 19.528], [-1.924, 4.957, 20.073], [-7.718, 0.78, 20.359], [-7.01, 3.635, 21.107], [-4.916, 0.806, 21.424]]}, "structure_relaxed_in_r2scan": {"lattice_angstrom": [[0.0, 5.901, 0.0], [-8.311, 0.0, 0.0], [2.954, -2.604, 37.211]], "species": ["Sn", "Hf", "Sn", "Sn", "Hf", "Sn", "Hf", "Hf", "As", "Al", "As", "As", "As", "In", "In", "Al", "Al", "As", "As", "As", "As", "In", "In", "Al", "As", "Al", "As", "As", "As", "In", "In", "Al", "As", "Al", "As", "As", "As", "In", "In", "Al", "As", "Al", "As", "As", "As", "In", "In", "Al", "Al", "As", "As", "As", "As", "As", "Sn", "Hf", "Sn", "Hf", "Hf", "Sn", "Hf", "Sn", "Sn", "Hf", "Sn", "Hf", "Hf", "Sn", "Hf", "Sn", "Sn", "Hf", "Sn", "Hf", "Hf"], "cartesian_positions_angstrom": [[-7.037, 0.571, -15.216], [-4.571, 4.767, -15.053], [-3.707, 1.744, -14.491], [-1.851, 4.621, -13.629], [-0.684, 1.939, -13.288], [-6.611, 4.045, -13.084], [-4.162, 5.987, -12.041], [-3.902, 3.061, -11.971], [-6.432, 1.548, -11.752], [-8.26, 5.606, -11.493], [-2.019, 1.279, -11.066], [-4.214, 4.652, -9.559], [-8.233, 4.579, -9.264], [-6.23, 2.876, -9.428], [-2.06, 3.112, -9.19], [-4.16, 5.859, -7.318], [-8.289, 5.947, -7.241], [-6.199, 1.354, -7.29], [-2.097, 1.343, -7.253], [-4.156, 4.554, -5.194], [0.0, 4.554, -5.194], [-6.233, 2.951, -5.194], [-2.078, 2.951, -5.194], [-4.156, 0.0, -3.117], [-6.233, 1.348, -3.117], [0.0, 0.0, -3.117], [-2.078, 1.348, -3.117], [-4.156, 4.554, -1.039], [0.0, 4.554, -1.039], [-6.233, 2.951, -1.039], [-2.078, 2.951, -1.039], [-4.156, 0.0, 1.039], [-6.233, 1.348, 1.039], [0.0, 0.0, 1.039], [-2.078, 1.348, 1.039], [-4.156, 4.554, 3.117], [0.0, 4.554, 3.117], [-6.233, 2.951, 3.117], [-2.078, 2.951, 3.117], [-4.156, 0.0, 5.194], [-6.233, 1.348, 5.194], [0.0, 0.0, 5.194], [-2.078, 1.348, 5.194], [-4.162, 4.488, 7.201], [-0.026, 4.572, 7.258], [-6.271, 2.972, 7.277], [-2.076, 2.927, 7.315], [-4.215, 5.771, 9.261], [-8.357, 5.885, 9.363], [-6.225, 1.307, 9.326], [-2.169, 1.284, 9.38], [-0.153, 4.372, 11.212], [-4.37, 4.72, 11.525], [-5.591, 2.125, 11.584], [-2.617, 2.082, 11.892], [-2.069, 4.873, 12.941], [-7.8, 0.633, 12.984], [-6.845, 3.691, 13.299], [-4.836, 0.468, 13.587], [-4.172, 3.484, 14.672], [-1.634, 1.892, 14.594], [-0.473, 4.635, 15.356], [-6.911, 1.848, 15.748], [-6.006, 4.879, 16.493], [-3.553, 0.632, 16.416], [-2.755, 3.6, 17.275], [-0.695, 0.617, 17.565], [-8.255, 3.557, 18.344], [-5.724, 2.013, 18.5], [-4.758, 4.884, 19.12], [-2.859, 1.83, 19.536], [-1.881, 4.929, 20.079], [-7.764, 0.839, 20.344], [-6.946, 3.704, 21.072], [-4.973, 0.869, 21.418]]}}, {"contact_face": "(100)", "contact_strains_percent": [4.2, -1.4], "area_angstrom2": 98.1, "formula": "Al20As48Hf32In21Sn31", "electron_barrier_eV": 0.44, "hole_barrier_eV": 0.92, "interface_energy_J_per_m2": 0.45, "rough_electron_barriers_at_the_semiconductors_upper_and_lower_faces_from_the_field_in_its_middle_eV": [0.5, 0.38], "k_mesh": [4, 2, 1], "largest_force_eV_per_angstrom": 0.06, "relaxation_settled": true, "thickest_mixed_layer_angstrom": 1.1, "contact_atoms": 63, "contact_atoms_over_3.6_angstrom_from_the_semiconductors": 35, "structure_from_the_learned_potential": {"lattice_angstrom": [[-8.311, 0.0, 0.0], [-4.156, -11.803, 0.0], [5.787, 4.851, 37.269]], "species": ["Hf", "Sn", "Sn", "Sn", "Hf", "Hf", "Sn", "Sn", "Sn", "Hf", "Hf", "Hf", "Sn", "Sn", "Hf", "Sn", "As", "Hf", "Hf", "As", "As", "As", "Hf", "As", "As", "As", "As", "In", "In", "In", "In", "Al", "Al", "Al", "Al", "As", "As", "As", "As", "As", "As", "As", "As", "In", "In", "In", "In", "Al", "As", "Al", "As", "Al", "As", "Al", "As", "As", "As", "As", "As", "In", "In", "In", "In", "Al", "As", "Al", "As", "Al", "As", "Al", "As", "As", "As", "As", "As", "In", "In", "In", "In", "Al", "As", "Al", "As", "Al", "As", "Al", "As", "As", "As", "As", "As", "In", "In", "In", "In", "Al", "Al", "Al", "As", "Al", "As", "As", "As", "As", "As", "Hf", "As", "Sn", "In", "Hf", "Hf", "Sn", "Sn", "As", "Sn", "Hf", "Hf", "Hf", "Sn", "Sn", "Hf", "Sn", "Sn", "Sn", "Sn", "Hf", "Hf", "Hf", "Hf", "Hf", "Hf", "Sn", "Sn", "Sn", "Sn", "Sn", "Sn", "Hf", "Hf", "Hf", "Hf", "Hf", "Hf", "Sn", "Sn", "Sn", "Sn", "Sn", "Sn", "Hf", "Hf", "Hf"], "cartesian_positions_angstrom": [[-6.097, -0.754, -14.889], [-4.754, -11.413, -14.881], [-8.917, -7.53, -14.776], [-4.694, -3.6, -14.833], [-6.101, -8.557, -14.733], [-1.888, -4.671, -14.701], [-8.263, -10.57, -14.207], [-8.162, -2.625, -14.186], [-4.148, -6.619, -13.774], [-7.052, -5.472, -13.844], [-11.124, -9.427, -13.768], [-2.898, -1.497, -13.732], [-9.744, -6.375, -12.17], [-5.368, -1.672, -12.052], [-8.324, -0.515, -12.023], [-5.268, -9.563, -11.987], [-1.499, -2.957, -11.986], [-3.692, -4.45, -11.912], [-8.344, -8.896, -11.858], [-7.086, -11.476, -11.696], [-6.392, -4.252, -11.498], [-10.442, -10.491, -11.413], [-5.978, -6.843, -11.291], [-3.891, -6.711, -9.557], [-7.968, -7.305, -9.452], [-8.541, -1.234, -9.372], [-4.445, -1.411, -9.359], [-10.424, -8.719, -9.404], [-2.29, -2.92, -9.301], [-5.79, -8.889, -9.156], [-6.593, -2.951, -9.131], [-4.266, -0.015, -7.32], [-8.281, -5.991, -7.298], [-4.09, -5.852, -7.251], [-8.301, -0.016, -7.265], [-10.432, -10.369, -7.324], [-1.997, -4.562, -7.28], [-6.245, -10.537, -7.233], [-6.245, -4.642, -7.213], [-8.311, -7.249, -5.194], [-4.156, -7.249, -5.194], [-4.156, -1.348, -5.194], [-8.311, -1.348, -5.194], [-10.389, -8.852, -5.194], [-6.233, -8.852, -5.194], [-6.233, -2.951, -5.194], [-2.078, -2.951, -5.194], [-8.311, -5.901, -3.117], [-10.389, -10.455, -3.117], [-4.156, -5.901, -3.117], [-6.233, -10.455, -3.117], [-4.156, 0.0, -3.117], [-6.233, -4.554, -3.117], [0.0, 0.0, -3.117], [-2.078, -4.554, -3.117], [-8.311, -7.249, -1.039], [-4.156, -7.249, -1.039], [-4.156, -1.348, -1.039], [-8.311, -1.348, -1.039], [-10.389, -8.852, -1.039], [-6.233, -8.852, -1.039], [-6.233, -2.951, -1.039], [-2.078, -2.951, -1.039], [-8.311, -5.901, 1.039], [-10.389, -10.455, 1.039], [-4.156, -5.901, 1.039], [-6.233, -10.455, 1.039], [-4.156, 0.0, 1.039], [-6.233, -4.554, 1.039], [0.0, 0.0, 1.039], [-2.078, -4.554, 1.039], [-8.311, -7.249, 3.117], [-4.156, -7.249, 3.117], [-4.156, -1.348, 3.117], [-8.311, -1.348, 3.117], [-10.389, -8.852, 3.117], [-6.233, -8.852, 3.117], [-6.233, -2.951, 3.117], [-2.078, -2.951, 3.117], [-8.311, -5.901, 5.194], [-10.389, -10.455, 5.194], [-4.156, -5.901, 5.194], [-6.233, -10.455, 5.194], [-4.156, 0.0, 5.194], [-6.233, -4.554, 5.194], [0.0, 0.0, 5.194], [-2.078, -4.554, 5.194], [-8.344, -7.433, 7.087], [-8.259, -1.336, 7.216], [-4.138, -1.348, 7.35], [-4.207, -7.242, 7.27], [-2.044, -2.94, 7.29], [-10.486, -8.89, 7.304], [-6.204, -8.917, 7.326], [-6.199, -2.986, 7.356], [-8.25, -6.187, 9.105], [-4.142, 0.118, 9.358], [-8.104, 0.138, 9.191], [-2.071, -4.703, 9.289], [-4.246, -5.996, 9.41], [-6.407, -4.656, 9.473], [-6.115, -10.469, 9.498], [-10.263, -10.217, 9.56], [-8.042, -1.851, 10.576], [-4.283, -0.356, 11.872], [-8.625, -4.2, 11.326], [-8.009, -7.07, 11.405], [-4.389, -7.949, 11.403], [-3.33, -3.43, 11.495], [-5.642, -5.337, 12.147], [-9.813, -9.286, 12.197], [-6.653, -10.151, 12.171], [-6.206, -2.507, 12.441], [-11.985, -11.002, 12.458], [-2.194, -6.33, 12.476], [-1.366, -1.111, 12.536], [-6.557, -7.819, 13.793], [-2.166, -4.0, 14.201], [-7.711, -5.022, 14.232], [-3.56, -8.859, 14.312], [-6.152, -0.137, 14.173], [-3.363, -1.278, 14.582], [-8.422, -1.844, 15.153], [-8.536, -9.643, 14.999], [-4.463, -5.766, 14.969], [-9.778, -6.968, 15.303], [-5.569, -3.068, 15.343], [-5.548, -10.877, 15.107], [-8.634, -4.19, 16.941], [-4.526, -0.142, 16.97], [-4.504, -8.045, 16.876], [-7.24, -6.962, 16.766], [-3.121, -3.055, 17.01], [-11.442, -10.859, 16.826], [-2.567, -6.082, 17.904], [-6.663, -2.162, 17.959], [-6.644, -10.0, 17.809], [-5.392, -4.873, 17.918], [-1.249, -0.899, 17.951], [-9.51, -8.767, 17.936], [-2.239, -3.664, 19.713], [-6.402, 0.308, 19.597], [-6.396, -7.584, 19.56], [-7.676, -4.662, 19.83], [-3.573, -0.798, 19.844], [-3.534, -8.615, 19.743], [-8.484, -1.521, 20.645], [-8.539, -9.391, 20.659], [-4.459, -5.432, 20.613], [-9.655, -6.662, 20.617], [-5.603, -2.687, 20.858], [-5.474, -10.639, 20.626]]}, "structure_relaxed_in_r2scan": {"lattice_angstrom": [[-8.311, 0.0, 0.0], [-4.156, -11.803, 0.0], [5.785, 4.863, 37.314]], "species": ["Hf", "Sn", "Sn", "Sn", "Hf", "Hf", "Sn", "Sn", "Sn", "Hf", "Hf", "Hf", "Sn", "Sn", "Hf", "Sn", "As", "Hf", "Hf", "As", "As", "As", "Hf", "As", "As", "As", "As", "In", "In", "In", "In", "Al", "Al", "Al", "Al", "As", "As", "As", "As", "As", "As", "As", "As", "In", "In", "In", "In", "Al", "As", "Al", "As", "Al", "As", "Al", "As", "As", "As", "As", "As", "In", "In", "In", "In", "Al", "As", "Al", "As", "Al", "As", "Al", "As", "As", "As", "As", "As", "In", "In", "In", "In", "Al", "As", "Al", "As", "Al", "As", "Al", "As", "As", "As", "As", "As", "In", "In", "In", "In", "Al", "Al", "Al", "As", "Al", "As", "As", "As", "As", "As", "Hf", "As", "Sn", "In", "Hf", "Hf", "Sn", "Sn", "As", "Sn", "Hf", "Hf", "Hf", "Sn", "Sn", "Hf", "Sn", "Sn", "Sn", "Sn", "Hf", "Hf", "Hf", "Hf", "Hf", "Hf", "Sn", "Sn", "Sn", "Sn", "Sn", "Sn", "Hf", "Hf", "Hf", "Hf", "Hf", "Hf", "Sn", "Sn", "Sn", "Sn", "Sn", "Sn", "Hf", "Hf", "Hf"], "cartesian_positions_angstrom": [[-6.108, -0.772, -14.896], [-4.756, -11.425, -14.889], [-8.902, -7.543, -14.876], [-4.69, -3.617, -14.86], [-6.09, -8.57, -14.879], [-1.909, -4.662, -14.697], [-8.27, -10.567, -14.237], [-8.153, -2.654, -14.13], [-4.128, -6.666, -13.733], [-7.012, -5.471, -13.914], [-11.085, -9.441, -13.755], [-2.871, -1.492, -13.78], [-9.459, -6.331, -12.229], [-5.252, -1.629, -12.039], [-8.404, -0.536, -11.995], [-5.27, -9.495, -12.114], [-1.567, -3.007, -12.01], [-3.674, -4.652, -11.761], [-8.337, -9.027, -11.788], [-6.989, -11.505, -11.644], [-6.344, -4.18, -11.601], [-10.513, -10.549, -11.373], [-6.088, -6.859, -11.331], [-3.859, -6.57, -9.638], [-8.022, -7.311, -9.436], [-8.54, -1.31, -9.352], [-4.435, -1.446, -9.301], [-10.473, -8.647, -9.441], [-2.301, -2.983, -9.291], [-5.796, -8.888, -9.243], [-6.559, -2.991, -9.144], [-4.274, 0.014, -7.325], [-8.293, -5.999, -7.282], [-4.1, -5.847, -7.274], [-8.312, -0.015, -7.282], [-10.457, -10.341, -7.346], [-2.003, -4.575, -7.234], [-6.245, -10.5, -7.262], [-6.257, -4.656, -7.195], [-8.311, -7.249, -5.194], [-4.156, -7.249, -5.194], [-4.156, -1.348, -5.194], [-8.311, -1.348, -5.194], [-10.389, -8.852, -5.194], [-6.233, -8.852, -5.194], [-6.233, -2.951, -5.194], [-2.078, -2.951, -5.194], [-8.311, -5.901, -3.117], [-10.389, -10.455, -3.117], [-4.156, -5.901, -3.117], [-6.233, -10.455, -3.117], [-4.156, 0.0, -3.117], [-6.233, -4.554, -3.117], [0.0, 0.0, -3.117], [-2.078, -4.554, -3.117], [-8.311, -7.249, -1.039], [-4.156, -7.249, -1.039], [-4.156, -1.348, -1.039], [-8.311, -1.348, -1.039], [-10.389, -8.852, -1.039], [-6.233, -8.852, -1.039], [-6.233, -2.951, -1.039], [-2.078, -2.951, -1.039], [-8.311, -5.901, 1.039], [-10.389, -10.455, 1.039], [-4.156, -5.901, 1.039], [-6.233, -10.455, 1.039], [-4.156, 0.0, 1.039], [-6.233, -4.554, 1.039], [0.0, 0.0, 1.039], [-2.078, -4.554, 1.039], [-8.311, -7.249, 3.117], [-4.156, -7.249, 3.117], [-4.156, -1.348, 3.117], [-8.311, -1.348, 3.117], [-10.389, -8.852, 3.117], [-6.233, -8.852, 3.117], [-6.233, -2.951, 3.117], [-2.078, -2.951, 3.117], [-8.311, -5.901, 5.194], [-10.389, -10.455, 5.194], [-4.156, -5.901, 5.194], [-6.233, -10.455, 5.194], [-4.156, 0.0, 5.194], [-6.233, -4.554, 5.194], [0.0, 0.0, 5.194], [-2.078, -4.554, 5.194], [-8.346, -7.433, 7.079], [-8.271, -1.338, 7.214], [-4.13, -1.357, 7.32], [-4.206, -7.232, 7.266], [-2.04, -2.961, 7.31], [-10.49, -8.889, 7.313], [-6.201, -8.905, 7.319], [-6.206, -2.964, 7.335], [-8.25, -6.159, 9.085], [-4.153, 0.134, 9.311], [-8.128, 0.136, 9.203], [-2.075, -4.734, 9.303], [-4.275, -5.996, 9.418], [-6.401, -4.613, 9.428], [-6.137, -10.461, 9.449], [-10.287, -10.236, 9.542], [-8.054, -1.854, 10.586], [-4.167, -0.394, 11.806], [-8.628, -4.21, 11.379], [-7.959, -7.014, 11.385], [-4.305, -7.895, 11.456], [-3.331, -3.49, 11.563], [-5.716, -5.361, 12.108], [-9.886, -9.272, 12.224], [-6.642, -10.118, 12.163], [-6.176, -2.491, 12.431], [-11.978, -11.056, 12.444], [-2.103, -6.33, 12.538], [-1.402, -1.11, 12.56], [-6.544, -7.84, 13.82], [-2.132, -3.987, 14.241], [-7.701, -5.034, 14.267], [-3.519, -8.902, 14.416], [-6.155, -0.141, 14.22], [-3.35, -1.251, 14.649], [-8.418, -1.876, 15.147], [-8.532, -9.666, 14.982], [-4.46, -5.788, 14.946], [-9.765, -6.962, 15.362], [-5.558, -3.078, 15.342], [-5.558, -10.867, 15.143], [-8.631, -4.198, 16.955], [-4.535, -0.129, 17.015], [-4.49, -8.034, 16.948], [-7.24, -7.007, 16.807], [-3.153, -3.087, 17.02], [-11.47, -10.906, 16.872], [-2.53, -6.083, 17.935], [-6.669, -2.163, 17.965], [-6.624, -10.018, 17.881], [-5.377, -4.898, 17.905], [-1.27, -0.954, 17.922], [-9.488, -8.797, 17.946], [-2.201, -3.653, 19.7], [-6.386, 0.318, 19.623], [-6.346, -7.598, 19.629], [-7.636, -4.682, 19.8], [-3.581, -0.777, 19.875], [-3.492, -8.614, 19.802], [-8.515, -1.497, 20.623], [-8.523, -9.368, 20.702], [-4.442, -5.415, 20.643], [-9.654, -6.63, 20.639], [-5.647, -2.693, 20.916], [-5.513, -10.601, 20.685]]}}, {"contact_face": "(110)", "contact_strains_percent": [4.6, 4.2], "area_angstrom2": 49.0, "formula": "Al10As23Hf17In10Sn15", "electron_barrier_eV": 0.2, "hole_barrier_eV": 1.16, "interface_energy_J_per_m2": 0.37, "depth_of_the_deepest_atom_whose_bonding_differs_from_the_bulks_angstrom": 4.3, "k_mesh": [4, 4, 1], "largest_force_eV_per_angstrom": 0.119, "relaxation_settled": true, "thickest_mixed_layer_angstrom": 1.8, "contact_atoms": 32, "contact_atoms_over_3.6_angstrom_from_the_semiconductors": 20, "structure_from_the_learned_potential": {"lattice_angstrom": [[0.0, 5.901, 0.0], [-8.311, 0.0, 0.0], [2.882, 3.706, 37.02]], "species": ["Sn", "Hf", "Sn", "Sn", "Sn", "Hf", "Hf", "Hf", "As", "In", "As", "As", "Hf", "In", "Al", "Al", "As", "As", "As", "As", "In", "In", "Al", "As", "Al", "As", "As", "As", "In", "In", "Al", "As", "Al", "As", "As", "As", "In", "In", "Al", "As", "Al", "As", "As", "As", "In", "In", "Al", "Al", "As", "As", "As", "As", "Hf", "Sn", "Sn", "Hf", "Sn", "Hf", "Hf", "Sn", "Hf", "Sn", "Sn", "Hf", "Sn", "Hf", "Hf", "Sn", "Hf", "Sn", "Sn", "Hf", "Sn", "Hf", "Hf"], "cartesian_positions_angstrom": [[-2.386, 0.9, -14.713], [-4.848, 2.699, -14.562], [-5.816, 5.823, -13.877], [-7.779, 2.977, -13.399], [-2.935, 4.042, -12.763], [-0.4, 5.795, -12.696], [-3.752, 0.986, -11.913], [-5.688, 4.119, -11.58], [-1.411, 2.082, -11.356], [-6.182, 1.531, -10.149], [-7.692, 5.068, -10.236], [-4.088, 5.108, -9.668], [-1.651, 0.223, -9.553], [-1.715, 3.347, -8.896], [-8.19, 5.728, -7.33], [-4.316, 5.931, -7.281], [-6.311, 1.42, -7.386], [-2.084, 1.264, -7.184], [-4.156, 4.554, -5.194], [0.0, 4.554, -5.194], [-6.233, 2.951, -5.194], [-2.078, 2.951, -5.194], [-4.156, 0.0, -3.117], [-6.233, 1.348, -3.117], [0.0, 0.0, -3.117], [-2.078, 1.348, -3.117], [-4.156, 4.554, -1.039], [0.0, 4.554, -1.039], [-6.233, 2.951, -1.039], [-2.078, 2.951, -1.039], [-4.156, 0.0, 1.039], [-6.233, 1.348, 1.039], [0.0, 0.0, 1.039], [-2.078, 1.348, 1.039], [-4.156, 4.554, 3.117], [0.0, 4.554, 3.117], [-6.233, 2.951, 3.117], [-2.078, 2.951, 3.117], [-4.156, 0.0, 5.194], [-6.233, 1.348, 5.194], [0.0, 0.0, 5.194], [-2.078, 1.348, 5.194], [-0.059, 4.482, 7.157], [-4.12, 4.542, 7.29], [-6.22, 2.977, 7.262], [-2.118, 2.831, 7.391], [-0.157, 5.958, 9.078], [-4.019, 5.857, 9.365], [-6.252, 1.269, 9.449], [-2.103, 1.469, 9.714], [-0.297, 4.103, 10.718], [-3.934, 4.291, 11.31], [-6.305, 5.471, 11.527], [-6.778, 2.555, 11.948], [-0.916, 5.929, 12.5], [-1.992, 2.898, 12.49], [-4.203, 1.032, 13.305], [-4.988, 4.053, 13.812], [-7.064, 0.839, 14.311], [-8.011, 3.77, 14.672], [-2.009, 5.792, 15.101], [-2.812, 2.98, 15.51], [-4.804, 5.874, 16.143], [-5.812, 2.879, 16.599], [-0.162, 1.435, 16.917], [-0.794, 4.412, 17.526], [-2.932, 1.298, 17.989], [-3.726, 4.166, 18.523], [-6.102, 6.243, 18.715], [-6.975, 3.415, 19.278], [-0.622, 6.282, 19.833], [-1.618, 3.286, 20.449], [-4.248, 1.753, 20.678], [-4.949, 4.783, 21.323], [-7.04, 1.744, 21.625]]}, "structure_relaxed_in_r2scan": {"lattice_angstrom": [[0.0, 5.901, 0.0], [-8.311, 0.0, 0.0], [2.866, 3.608, 37.047]], "species": ["Sn", "Hf", "Sn", "Sn", "Sn", "Hf", "Hf", "Hf", "As", "In", "As", "As", "Hf", "In", "Al", "Al", "As", "As", "As", "As", "In", "In", "Al", "As", "Al", "As", "As", "As", "In", "In", "Al", "As", "Al", "As", "As", "As", "In", "In", "Al", "As", "Al", "As", "As", "As", "In", "In", "Al", "Al", "As", "As", "As", "As", "Hf", "Sn", "Sn", "Hf", "Sn", "Hf", "Hf", "Sn", "Hf", "Sn", "Sn", "Hf", "Sn", "Hf", "Hf", "Sn", "Hf", "Sn", "Sn", "Hf", "Sn", "Hf", "Hf"], "cartesian_positions_angstrom": [[-2.391, 0.925, -14.654], [-4.794, 2.755, -14.575], [-5.836, 5.872, -13.916], [-7.703, 2.98, -13.41], [-2.9, 4.126, -12.761], [-0.358, 5.804, -12.7], [-3.762, 1.015, -11.93], [-5.687, 4.159, -11.621], [-1.433, 2.048, -11.293], [-6.194, 1.545, -10.157], [-7.691, 5.019, -10.26], [-4.104, 5.052, -9.661], [-1.674, 0.126, -9.53], [-1.685, 3.299, -8.821], [-8.238, 5.721, -7.335], [-4.323, 5.913, -7.313], [-6.336, 1.411, -7.384], [-2.101, 1.236, -7.149], [-4.156, 4.554, -5.194], [0.0, 4.554, -5.194], [-6.233, 2.951, -5.194], [-2.078, 2.951, -5.194], [-4.156, 0.0, -3.117], [-6.233, 1.348, -3.117], [0.0, 0.0, -3.117], [-2.078, 1.348, -3.117], [-4.156, 4.554, -1.039], [0.0, 4.554, -1.039], [-6.233, 2.951, -1.039], [-2.078, 2.951, -1.039], [-4.156, 0.0, 1.039], [-6.233, 1.348, 1.039], [0.0, 0.0, 1.039], [-2.078, 1.348, 1.039], [-4.156, 4.554, 3.117], [0.0, 4.554, 3.117], [-6.233, 2.951, 3.117], [-2.078, 2.951, 3.117], [-4.156, 0.0, 5.194], [-6.233, 1.348, 5.194], [0.0, 0.0, 5.194], [-2.078, 1.348, 5.194], [-0.06, 4.48, 7.145], [-4.122, 4.566, 7.278], [-6.21, 2.991, 7.279], [-2.133, 2.842, 7.403], [-0.131, 5.986, 9.062], [-4.034, 5.852, 9.393], [-6.253, 1.311, 9.422], [-2.105, 1.47, 9.695], [-0.311, 4.156, 10.689], [-4.019, 4.223, 11.253], [-6.295, 5.548, 11.521], [-6.856, 2.647, 11.971], [-0.908, 5.911, 12.523], [-1.998, 2.888, 12.474], [-4.224, 1.111, 13.304], [-4.972, 4.115, 13.832], [-7.02, 0.908, 14.288], [-7.968, 3.819, 14.682], [-2.011, 5.829, 15.092], [-2.814, 2.961, 15.483], [-4.808, 5.816, 16.181], [-5.785, 2.827, 16.578], [-0.095, 1.392, 16.913], [-0.824, 4.385, 17.552], [-2.898, 1.26, 17.98], [-3.758, 4.121, 18.602], [-6.096, 6.207, 18.759], [-6.981, 3.374, 19.294], [-0.608, 6.215, 19.847], [-1.587, 3.215, 20.458], [-4.211, 1.72, 20.688], [-5.006, 4.749, 21.338], [-6.988, 1.65, 21.661]]}}], "notes_on_the_results": {"notes": ["in cells 1, 2, 3 and 4 the two interfaces together are rich in the semiconductor's anions, as the search could choose among a face's endings and add atoms; a real contact with fewer to draw on could have another barrier", "the chemical potentials given are in the middle of the range that the two crystals allow; the search could add or remove atoms at those, as if from a reservoir, and the interface energy includes what that gained; had the two crystals been their only source, with pure elements left over, the same cells would give about 0.8 J/m², or less if those elements reacted in turn", "in 2 of its 4 cells the two crystals have mixed, so the interface isn't abrupt: the barrier there is that of the mixed layer found, and not of the contact's own crystal and face, and the interface energy includes the heat of that reaction, as far as this thin cell and short search let it go"]}, "run_times": ["structure search with the learned potential PET-MAD, 8 runs (75 to 174 atoms): 242 to 642 s each on 16 vCPUs (AMD EPYC, Intel Xeon).", "r²SCAN relaxation in our DFT code (174 atoms): 260 s on 60 vCPUs (AMD EPYC).", "r²SCAN single point in our DFT code (174 atoms): 461 s on 60 vCPUs (AMD EPYC).", "r²SCAN relaxation in our DFT code, 3 runs (75 to 152 atoms): 55 to 500 s each on 16 vCPUs (AMD EPYC, Intel Xeon).", "r²SCAN single point in our DFT code, 3 runs (75 to 152 atoms): 74 to 315 s each on 16 vCPUs (AMD EPYC)."]}